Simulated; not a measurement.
{"formula": "BaGe7P12", "space_group": "R-3", "property": "Seebeck coefficient against doping and temperature", "of": {"carriers": "electrons"}, "method": {"name": "Boltzmann equation at a constant relaxation time, on r²SCAN's bands with spin–orbit coupling", "program": "The DFT code and BoltzTraP2 26.3.1", "known_error": "In our only tests with gaps over 1 eV in r²SCAN, on three oxides and TiCoSb, whose gaps reach 2.2 eV, it fell short of all 14 measured coefficients, typically by a third."}, "notes": ["BoltzTraP2 interpolated the bands from 408 k-points that symmetry leaves distinct, and misses further points near the edges by about 1 meV.", "Each mass is that of one parabolic band with as many electrons and the same conductivity or Seebeck coefficient. Those are of the electrons alone, and count the undoped crystal's own among them.", "The values without an axis are for grains of all orientations side by side.", "While one sign of carrier conducts, the coefficient depends on how the relaxation time changes with energy, and not on its length. The second set of values has scattering in proportion to the density of states, which in doped crystals missed measurements by more, nearly always falling short, and sometimes had the wrong sign.", "The highest power factor is sought among the dopings of 10¹⁷ to 10²¹ per cm³ that give the coefficient the carriers' own sign, and leave the Fermi level within 0.5 eV of the gap.", "Doping only moves the Fermi level in the static crystal's bands, which is crude at 10²¹ per cm³. Phonon drag and polarons are left out, and whether the crystal can be so doped or so heated isn't calculated.", "The remaining notes are on the crystal's structure and ground state.", "The gap in r²SCAN is typically 20 to 30% too narrow, by our tests."], "caution": "Some of these results are doubtful; see the notes after them.", "values": {"net_doping_per_cm3": [1e+18, 1e+19, 1e+20, 1e+21], "seebeck_coefficient_microvolt_per_K": {"300 K": [-657, -459, -262, -76], "600 K": [-711, -513, -314, -115], "900 K": [-698, -543, -345, -147]}, "seebeck_coefficient_with_scattering_by_density_of_states_microvolt_per_K": {"300 K": [-607, -410, -222, -69], "600 K": [-697, -499, -303, -119], "900 K": [-622, -537, -341, -147]}, "seebeck_coefficient_by_axis_microvolt_per_K": {"a": {"300 K": [-649, -451, -255, -70], "600 K": [-706, -508, -309, -111], "900 K": [-690, -542, -344, -148]}, "c": {"300 K": [-665, -467, -270, -81], "600 K": [-717, -519, -320, -118], "900 K": [-706, -544, -346, -145]}}, "conductivity_over_relaxation_time_1e18_per_ohm_m_s": {"300 K": [0.034, 0.34, 3.3, 26], "600 K": [0.026, 0.26, 2.6, 21], "900 K": [0.022, 0.21, 2.1, 18]}, "conductivity_over_relaxation_time_by_axis_1e18_per_ohm_m_s": {"a": {"300 K": [0.027, 0.27, 2.6, 20], "600 K": [0.02, 0.2, 1.9, 16], "900 K": [0.017, 0.16, 1.6, 13]}, "c": {"300 K": [0.047, 0.47, 4.7, 40], "600 K": [0.039, 0.39, 3.8, 33], "900 K": [0.034, 0.32, 3.2, 28]}}, "undoped_seebeck_coefficient_microvolt_per_K": {"900 K": 102}, "undoped_seebeck_coefficient_with_scattering_by_density_of_states_microvolt_per_K": {"900 K": 439}, "undoped_seebeck_coefficient_by_axis_microvolt_per_K": {"a": {"900 K": 164}, "c": {"900 K": 27}}, "undoped_conductivity_over_relaxation_time_1e18_per_ohm_m_s": {"900 K": 0.0069}, "undoped_conductivity_over_relaxation_time_by_axis_1e18_per_ohm_m_s": {"a": {"900 K": 0.0056}, "c": {"900 K": 0.0094}}, "undoped_carriers_of_each_sign_per_cm3": {"900 K": 1.4e+17}, "fermi_level_above_the_conduction_band_bottom_eV": {"300 K": [-0.14, -0.07, -0.01, 0.08], "600 K": [-0.33, -0.21, -0.08, 0.06], "900 K": [-0.53, -0.35, -0.17, 0.04]}, "conductivity_mass_in_electron_masses": {"300 K": [0.83, 0.84, 0.86, 1.1], "600 K": [1.1, 1.1, 1.1, 1.3], "900 K": [1.3, 1.3, 1.3, 1.5]}, "seebeck_mass_in_electron_masses": {"300 K": [3.5, 3.5, 3.5, 2.6], "600 K": [2.7, 2.7, 2.7, 2.1], "900 K": [2.3, 2.3, 2.3, 2.0]}, "highest_power_factor_over_relaxation_time_1e10_W_per_m_K2_s": {"300 K": 28, "600 K": 37, "900 K": 42}, "doping_at_that_power_factor_per_cm3": {"300 K": 3e+20, "600 K": 4e+20, "900 K": 6e+20}, "seebeck_coefficient_at_that_power_factor_microvolt_per_K": {"300 K": -177, "600 K": -188, "900 K": -189}, "gap_of_these_bands_eV": 1.28}, "structure": {"cell": {"a": 12.728, "c": 9.342}, "sites": [["Ba", "3a", 0, 0, 0], ["Ge", "3b", 0, 0, 0.5], ["Ge", "18f", 0.0296, 0.4284, 0.0461], ["P", "18f", 0.0047, 0.5701, 0.7062], ["P", "18f", 0.067, 0.8945, 0.6815]], "relaxed_in": "r²SCAN", "starting_structure": "a calculated one from the Open Quantum Materials Database"}, "ground_state": {"method": "r²SCAN", "program": "dft", "energy_above_hull_meV_per_atom": 0, "magnetic_order": "none"}, "notes_on_the_results": {"notes": ["The undoped crystal's own electrons and holes change the coefficient by 10 μV/K or more up to 10¹⁸ per cm³ at 900 K, and the second set's often at heavier doping and lower temperature too. Those values hang on the gap, and on giving electrons and holes the same relaxation time. r²SCAN usually makes a gap too narrow. HSE06 gives these bands a gap of 1.62 eV.", "The bands have a gap of 1.28 eV, against a gap of 1.28 eV without spin–orbit coupling.", "Within 0.3 eV of their bottom, the conduction bands have minima at a point near k = (0.83, −0.38, 0.32) (6 valleys), at the zone-boundary point k = (0.5, 0.5, 0) (3 valleys, 0.26 eV higher) and at a point near k = (0.5, 0.35, 0.35) (6 valleys, 0.27 eV higher). Here k is in the reciprocal axes of the conventional cell. Valleys with a barrier of under 15 meV between them count as one.", "The undoped values hang on the gap, and the coefficient above all on the assumption that electrons and holes have the same relaxation time. At 300 and 600 K the gap is too wide for the sums to give them."]}, "run_times": {"this_property": ["r²SCAN+SOC single point with band energies, 3 runs (20 atoms, 3×3×3 k-mesh): from 24 s (bands at 19 k-points) to 1.8 min (bands at 155 k-points) on 16 vCPUs (AMD EPYC), summing to 4.0 min.", "r²SCAN+SOC single point with band energies (20 atoms, 3×3×3 k-mesh, bands at 135 k-points): 89 s on 16 vCPUs (AMD EPYC).", "BoltzTraP2, band interpolation and Boltzmann transport (20 atoms, 13 bands, 408 irreducible k-points): 4 s on 4 vCPUs (Intel Xeon).", "BoltzTraP2, band interpolation and search for valleys (20 atoms, 13 bands, 408 irreducible k-points): 2 s on 4 vCPUs (Intel Xeon).", "Together these used 88 vCPU-minutes."]}}